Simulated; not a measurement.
{"formula": "TiAl3", "space_group": "I4/mmm", "property": "dilute substitutional solute", "of": {"solute": "Fe"}, "method": {"name": "r²SCAN supercell, relaxed in a fixed cell and corrected for its strain", "program": "dft", "known_error": "In pure non-magnetic metals, plain r²SCAN missed 22 measured heats of solution by 0.13 eV on average and up to 0.5, 32 changes of volume by 0.6 Å³ and up to 3.8, with transition metals' the worst, and 18 bindings with a vacancy by 0.07 eV and up to 0.2, and all three heats at saturation were 0.3 to 0.7 eV too high; no compound was checked."}, "notes": ["One atom of Fe took the place of one of Ti or Al in a supercell of 64 atoms that repeats every 10.8 Å, and the atoms were relaxed in the fixed cell. Each of three unlike sites was calculated.", "No site between the atoms was calculated. Each relaxation kept its starting symmetry, so a lower form with less would have been missed. Zero-point motion and the entropy of vibrations are left out.", "An element's sites are numbered in the order in which the structure lists them."], "caution": "The crystal's structure or ground state is in some doubt; see the notes after the results.", "values": {"replaces": "Ti", "heat_of_solution_from_its_element_eV": -0.29, "chemical_potential_of_the_replaced_atom_for_that_heat_from_its_element_eV": -1.72, "heat_of_solution_at_saturation_eV": 0.61, "change_of_volume_Å3_per_solute_atom": -6.1, "solute_moment_μB": 2.4}, "structure": {"cell": {"a": 3.824, "c": 8.562}, "sites": [["Ti", "2a", 0, 0, 0], ["Al", "2b", 0, 0, 0.5], ["Al", "4d", 0, 0.5, 0.25]], "relaxed_in": "r²SCAN", "starting_structure": "a calculated one from the Materials Project"}, "ground_state": {"method": "r²SCAN", "program": "dft", "energy_above_hull_meV_per_atom": 9, "magnetic_order": "none"}, "notes_on_the_results": {"notes": ["Its heat of solution on Ti is −0.29 eV, counted from ferromagnetic bcc Fe (space group Im-3m), so dissolving it gives off heat. That is for the growth of the host that favours the solute most, with a chemical potential, counted from the element at 0 K, of −1.72 eV for Ti, in equilibrium with elemental Al. It would be 0.76 eV on Al2 and 0.80 eV on Al1, in the growth that favours each. So those differences aren't site preferences. In a growth in which the host is poorest in Ti, the Fe prefers the site of Ti to that of Al2 by 1.36 eV. In a growth in which the host is poorest in Al, the Fe prefers the site of Ti to that of Al2 by 0.11 eV. At saturation the heat on Ti is 0.61 eV, with chemical potentials, counted from the elements at 0 K, of −0.45 eV for Fe and −1.28 eV for Ti, in equilibrium with solid FeAl₂ (structure by analogy) and solid Fe₄Al₁₃ from the Materials Project. That heat depends on how stable solid FeAl₂ really is, for which only a predicted structure was used. The higher that is, the less dissolves. r²SCAN puts the magnetic metal Fe too low in energy beside many of its compounds, so a heat that is counted from it may be some tenths of an eV too high, above all where the solute loses its moment.", "Relaxing moves the nearest atoms: 12 Al by 0.02 Å inwards on average. By the cell's stress and the host's bulk modulus, each atom of Fe would shrink the crystal by 6.1 Å³, or 39% of a mean atom's volume. The Fe has a moment of 2.42 μB. A real solute's may fluctuate or be screened, which this calculation can't show, and its size and heat depend on it. The cell has a net moment of 1.78 μB, along the solute's.", "The remaining notes are on the crystal's structure and ground state.", "The crystal lies 9 meV per atom above another structure of this formula, in space group I4/mmm too but with its atoms arranged differently."]}, "run_times": {"this_property": ["Choice of a supercell: 3 s on 16 vCPUs (AMD EPYC).", "r²SCAN single point, 3 runs (4 atoms, 2,304 k-points): 6 to 8 s each on 4 vCPUs, summing to 21 s.", "r²SCAN single point, 6 runs (64 atoms, spin-polarised): from 18 s (16 k-points) to 2.0 min (144 k-points) on 16 vCPUs (AMD EPYC), summing to 5.5 min.", "r²SCAN relaxation in a fixed cell, 9 runs (64 atoms, 16 k-points): from 17 s (3 steps) to 50 s (spin-polarised, 4 steps) on 16 vCPUs (AMD EPYC), summing to 4.4 min.", "Together these used 2.7 vCPU-hours.", "Its runs, timed or not, include those on the perfect crystal, but not any shared ones behind its elements' energies and its competing phases."]}}